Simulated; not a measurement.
{"formula": "YCrTeO6", "space_group": "P-31c", "property": "surface energy and band edges", "of": {"face": "(1 0 -1 2)", "termination": "2 O, with 2 O at 0.26 Å and CrTe at 0.63 Å beneath it as cut"}, "method": {"name": "r²SCAN+U (U = 1 eV on Cr) on a slab, with HSE06 for the band edges that are marked so", "program": "dft"}, "notes": ["The cut breaks 5.9 Y–O (2.30 Å), 3.0 Cr–O (1.99 Å) and 3.0 Te–O (1.93 Å) bonds per nm², for the two new faces together.", "With a U, the d or f electrons at a face may have several states, and no other was sought.", "The slab is bare and stoichiometric. A learned potential (PET-OMat) chose its cut and starting positions, from which r²SCAN+U relaxed it, with its middle held.", "The values leave out spin–orbit coupling.", "The remaining notes are on the crystal's structure and ground state.", "In our tests on oxides, the gap in r²SCAN with a U missed measured ones by 0.5 eV on average, and was about as often too wide as too narrow.", "r²SCAN+U can choose the wrong magnetic order, or give one to a crystal that really has none."], "caution": "Some of these results are doubtful; see the notes after them.", "structure": {"cell": {"a": 5.121, "c": 9.728}, "sites": [["Y", "2b", 0, 0, 0], ["Cr", "2c", "1/3", "2/3", 0.25], ["Te", "2d", "2/3", "1/3", 0.25], ["O", "12i", 0.009, 0.3655, 0.6403]], "relaxed_in": "r²SCAN+U (U = 1 eV on Cr)", "starting_structure": "a calculated one from the Materials Project", "slab": {"atoms": 108, "thickness_A": 19.7, "surface_cell": {"a": 5.12, "b": 13.16, "gamma": 90.0}}}, "values": {"surface_energy_J_per_m2": null, "ionisation_energy_eV": null, "electron_affinity_eV": null}, "ground_state": {"method": "r²SCAN+U", "program": "dft", "energy_above_hull_meV_per_atom": 0, "magnetic_order": "antiferromagnetic"}, "notes_on_the_results": {"notes": ["The slab, or the cell that it's set against, may not have kept the crystal's state of spins and orbitals, since the slab has under a quarter of that cell's gap. So its figures are unreliable, and none is given as a value.", "The remaining notes are on the crystal's structure and ground state.", "Learned potentials relaxed some other structures of this formula and put them higher, and DFT didn't calculate them, so one may still be lower."], "on_the_method": {"known_error": "None applies, since it gives no value."}}, "run_times": {"this_property": ["The learned potential PET-OMat, first guess at the structure, which DFT may not use (36 atoms): 14 s on 4 vCPUs (AMD EPYC).", "The learned potential PET-OMat, screening and relaxations of candidate slabs, 4 runs: from 88 s (at most 96 atoms, 1 face) to 11 min (at most 200 atoms, 8 faces) on 16 vCPUs (Intel Xeon), summing to 17 min.", "r²SCAN+U relaxation in a fixed cell, 6 runs (spin-polarised, cell with vacuum): from 87 s (72 atoms, 8 k-points, 5 steps) to 4.1 min (108 atoms, 10 k-points, 6 steps) on 16 vCPUs (AMD EPYC), summing to 14 min.", "r²SCAN+U single point, 12 runs (spin-polarised): from 17 s (36 atoms, 36 k-points) to 3.0 min (108 atoms, 18 k-points, cell with vacuum) on 16 vCPUs (AMD EPYC), summing to 14 min.", "r²SCAN+U single point with band energies, 5 runs (spin-polarised): from 13 s (36 atoms, 18 k-points, bands at 1 k-point) to 4.8 min (108 atoms, 18 k-points, bands at 22 k-points, cell with vacuum) on 16 vCPUs (AMD EPYC), summing to 14 min.", "HSE06 single point with band energies (36 atoms, 18 k-points, bands at 4 k-points, spin-polarised): 2.0 min on 16 vCPUs (AMD EPYC).", "HSE06 single point (72 atoms, 8 k-points, spin-polarised, cell with vacuum): 1.8 h on 32 vCPUs (AMD EPYC).", "HSE06 single point, unfinished, 2 runs (72 atoms, 6 k-points, spin-polarised, cell with vacuum): 6.0 h each on 16 vCPUs (AMD EPYC).", "Together these used 266 vCPU-hours.", "These runs were for 3 cuts of its faces together."]}}